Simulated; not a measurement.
{"formula": "Zn5Te4S", "space_group": "Imm2", "property": "band gap under pressure", "method": {"name": "r²SCAN+rVV10, from cells of slightly less and more volume with the shape and atoms relaxed, at 0 K", "program": "dft", "known_error": "In our tests of r²SCAN on nine mostly stiff crystals without moments, the gap's dE/d ln V was on average 1.0 eV from the measured one and its dE/dP 7 meV per GPa, though a soft crystal's error per GPa can be many times that."}, "notes": ["The slopes leave out spin–orbit coupling, which can change them.", "The remaining notes are on the crystal's structure and ground state.", "The gap in r²SCAN+rVV10 is typically 20 to 30% too narrow, by our tests.", "With spin–orbit coupling a gap in r²SCAN+rVV10 is usually too narrow, so it needn't be nearer the real one than the gap without."], "structure": {"cell": {"a": 4.204, "b": 21.059, "c": 5.909}, "sites": [["Zn", "2a", 0, 0, 0], ["Zn", "4d", 0, 0.2007, 0.0522], ["Zn", "4d", 0, 0.4113, 0.0535], ["Te", "4d", 0, 0.0953, 0.2894], ["Te", "4d", 0, 0.3048, 0.2916], ["S", "2b", 0, 0.5, 0.2928]], "relaxed_in": "r²SCAN+rVV10", "starting_structure": "a calculated one, made by putting other elements into a structure from the Materials Project or the Crystallography Open Database and relaxing it with the learned potential PET-OMat"}, "values": {"gap_slope_with_pressure_meV_per_GPa": 48.5, "gap_slope_with_log_volume_eV": -2.72, "least_direct_gap_slope_with_log_volume_eV": -2.77, "hydrostatic_bulk_modulus_GPa": 56.1}, "ground_state": {"method": "r²SCAN+rVV10", "program": "dft", "energy_above_hull_meV_per_atom": 30, "band_gap_eV": 1.47, "band_gap_with_spin_orbit_eV": 1.31, "magnetic_order": "none"}, "notes_on_the_results": {"notes": ["With 2% less and more volume (steps of 0.02 in ln V), and the shape and atoms relaxed, the pressure changes by +1.17 and −1.07 GPa, which is a bulk modulus of 56.1 GPa. Each 1% of volume changes a by 0.34%, b by 0.32% and c by 0.35%.", "The r²SCAN+rVV10 gap changes by +52 meV when squeezed and by −57 meV when stretched, so dE/d ln V is −2.72 eV and dE/dP is 48.5 meV per GPa.", "The least direct gap changes by +53 meV when squeezed and by −58 meV when stretched, so its dE/d ln V is −2.77 eV and its dE/dP is 49.3 meV per GPa."]}, "run_times": {"this_property": ["r²SCAN+rVV10 relaxation in a fixed cell, 8 runs (10 atoms, 200 k-points): from 10 s (1 step) to 26 s (4 steps) on 16 vCPUs (AMD EPYC), summing to 2.6 min.", "r²SCAN+rVV10 single point with band energies, 3 runs (10 atoms, 40 k-points, bands at 39 k-points): 21 to 22 s each on 4 vCPUs (AMD EPYC), summing to 65 s.", "Together these used 46 vCPU-minutes."]}}